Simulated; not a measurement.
{"formula": "Ti6O", "space_group": "P-31c", "property": "dilute substitutional solute", "of": {"solute": "Mg", "on_the_site_of": "Ti"}, "method": {"name": "r²SCAN supercell, relaxed in a fixed cell and corrected for its strain", "program": "dft", "known_error": "In pure non-magnetic metals, plain r²SCAN missed 22 measured heats of solution by 0.13 eV on average and up to 0.5, 32 changes of volume by 0.6 Å³ and up to 3.8, with transition metals' the worst, and 18 bindings with a vacancy by 0.07 eV and up to 0.2, and all three heats at saturation were 0.3 to 0.7 eV too high; no compound was checked."}, "notes": ["One atom of Mg took the place of one of Ti in a supercell of 56 atoms that repeats every 9.4 Å, and the atoms were relaxed in the fixed cell.", "No site between the atoms was calculated. Each relaxation kept its starting symmetry, so a lower form with less would have been missed. Zero-point motion and the entropy of vibrations are left out."], "structure": {"cell": {"a": 5.103, "c": 9.444}, "sites": [["Ti", "12i", -0.005, 0.3316, 0.619], ["O", "2c", "1/3", "2/3", 0.25]], "relaxed_in": "r²SCAN", "starting_structure": "a measured one from the Crystallography Open Database"}, "values": {"replaces": "Ti", "heat_of_solution_from_its_element_eV": 0.93, "chemical_potential_of_the_replaced_atom_for_that_heat_from_its_element_eV": -0.03, "heat_of_solution_at_saturation_eV": 0.93, "change_of_volume_Å3_per_solute_atom": 2.3}, "ground_state": {"method": "r²SCAN", "program": "dft", "energy_above_hull_meV_per_atom": 0, "magnetic_order": "none"}, "notes_on_the_results": {"notes": ["Its heat of solution on Ti is 0.93 eV, counted from hcp Mg (space group P6_3/mmc). That is for the growth of the host that favours the solute most, with a chemical potential, counted from the element at 0 K, of −0.03 eV for Ti, in equilibrium with solid Ti₃O from our own calculations. None of the compounds of Mg that were calculated would form first in that growth, so the heat at saturation is the same. The higher that is, the less dissolves there. The other elements' sites weren't calculated, and may be cheaper.", "Relaxing moves the nearest atom, O, by 0.08 Å outwards. By the cell's stress and the host's bulk modulus, each atom of Mg would swell the crystal by 2.3 Å³, or 15% of a mean atom's volume. No moment was put on the solute."]}, "run_times": {"this_property": ["Choice of a supercell: 2 s on 16 vCPUs (AMD EPYC).", "r²SCAN single point (14 atoms, 864 k-points): 42 s on 4 vCPUs (Intel Xeon 6975P-C).", "r²SCAN single point, 4 runs: from 12 s (14 atoms, 864 k-points) to 5.2 min (56 atoms, 6×6×6 k-mesh) on 16 vCPUs (AMD EPYC), summing to 7.9 min.", "r²SCAN relaxation in a fixed cell, 2 runs (56 atoms, 3×3×3 k-mesh): 81 s (4 steps) and 1.7 min (5 steps) on 16 vCPUs (AMD EPYC).", "Together these used 3.0 vCPU-hours.", "Its runs, timed or not, include those on the perfect crystal, but not any shared ones behind its elements' energies and its competing phases."]}}